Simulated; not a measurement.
{"formula": "GaP", "space_group": "F-43m", "property": "vacancy", "of": {"defect": "P vacancy", "charge": 0}, "method": {"name": "r²SCAN supercell, relaxed in a fixed cell", "program": "dft", "known_error": "In 25 pure metals the vacancy's energy was 0.3 eV from the measured one on average and up to 1.1 eV off, and five vacancies other than O's in compounds with a gap were 0.2 to 1.1 eV too low; no alloy or metallic compound was checked, and of magnetic compounds only two oxides, whose O vacancies were 0.3 and 0.9 eV too high."}, "notes": ["It is in a supercell of 64 atoms that repeats every 10.9 Å.", "In the compound the chemical potential of P is at most its element's, and wherever it is lower, the vacancy costs less by as much.", "Only the neutral defect was calculated, though in a crystal with a gap a charged one may cost less.", "The remaining notes are on the crystal's structure and ground state.", "The gap in r²SCAN is typically 20 to 30% too narrow, by our tests."], "values": {"formation_energy_with_its_atom_put_in_its_element_eV": 4.1, "the_same_with_no_atom_moved_eV": 4.3, "element_as": "black P (space group Cmce; measured enthalpies start from red P or else from white P, which lies higher)", "change_of_net_moment_muB": 1.0}, "structure": {"cell": {"a": 5.451}, "sites": [["Ga", "4a", 0, 0, 0], ["P", "4c", 0.25, 0.25, 0.25]], "relaxed_in": "r²SCAN", "starting_structure": "a measured one from the Crystallography Open Database"}, "ground_state": {"method": "r²SCAN", "program": "dft", "energy_above_hull_meV_per_atom": 0, "magnetic_order": "none"}, "notes_on_the_results": {"notes": ["Relaxing moves the nearest atoms: 4 Ga by 0.18 Å inwards on average.", "The crystal's gap in r²SCAN is 1.84 eV, and the vacancy leaves 1.0 electrons in it, about 1.0 eV above the valence band (from 0.9 to 1.7 eV in this cell), and 5.0 empty states in it, about 1.4 eV above the valence band (from 0.9 to 1.7 eV in this cell).", "A learned potential (PET-OMat) gave DFT its first guess, and found no other low minimum by pushing the atoms around this vacancy."]}, "run_times": {"this_property": ["The learned potential PET-OMat, relaxations of a supercell with a vacancy (63 atoms, 1 defect position): 43 s on 16 vCPUs (AMD EPYC).", "r²SCAN relaxation in a fixed cell, 3 runs (4 k-points): from 20 s (63 atoms, 3 steps) to 1.7 min (63 atoms, spin-polarised, 2 steps) on 16 vCPUs (AMD EPYC), summing to 2.5 min.", "r²SCAN single point, 5 runs: from 1 s (2 atoms, 128 k-points) to 69 s (63 atoms, 4 k-points, spin-polarised) on 4 vCPUs (AMD EPYC), summing to 3.2 min.", "r²SCAN single point (63 atoms, 3×3×3 k-mesh, spin-polarised): 2.0 min on 16 vCPUs (Intel Xeon).", "Together these used 95 vCPU-minutes.", "Its runs, timed or not, include those on the perfect crystal, but not any shared ones behind its element's energy."]}}